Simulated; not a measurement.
{"formula": "TlScMo2O8", "space_group": "P-3m1", "property": "electronic permittivity and Born charges", "method": {"name": "HSE06 perturbation theory, with the ions held, on the structure from r²SCAN", "program": "dft", "known_error": "In our tests of HSE06 on 19 crystals without moments, the electronic permittivity was typically 2% from the measured one, and at worst 35% too low."}, "notes": ["The indices and the reflectance, at normal incidence, hold well below the gap and above the vibrations, and the polarisability is by Clausius and Mossotti's relation. A single permittivity is a mean over directions, and the single index and the reflectance follow from the mean electronic permittivity. The principal indices are listed lowest first, and the birefringence is their spread.", "Tensors have x along a and y in the plane of a and b, and a Born tensor is that of the atom at its site's listed position, with a row for each direction of the field. An element's sites are numbered in the structure's order.", "The structure's stability wasn't tested in HSE06.", "The values leave out spin–orbit coupling.", "The remaining notes are on the crystal's structure and ground state.", "A real form can lie above another if it is made at high pressure or temperature. DFT can also misrank two forms, as r²SCAN puts rutile above anatase, and hcp Co above bcc.", "In a wide-gap oxide of Ti, V, Nb, Ta, Mo or W, the gap in r²SCAN is typically 0 to 15% below the measured edge of absorption, by our tests."], "caution": "The crystal's structure or ground state is in some doubt; see the notes after the results.", "values": {"electronic_permittivity": 3.24, "refractive_index": 1.8, "principal_refractive_indices": [1.749, 1.824, 1.824], "birefringence": 0.075, "reflectance_below_the_gap": 0.082, "electronic_polarisability_Å3_per_formula_unit": 22.2, "electronic_permittivity_tensor": [[3.33, 0, 0], [0, 3.33, 0], [0, 0, 3.06]], "born_charges_e": [{"site": "Tl", "mean": 1.71, "tensor": [[1.62, 0, 0], [0, 1.62, 0], [0, 0, 1.9]]}, {"site": "Sc", "mean": 5.31, "tensor": [[5.42, 0, 0], [0, 5.42, 0], [0, 0, 5.09]]}, {"site": "Mo", "mean": 4.22, "tensor": [[4.56, 0, 0], [0, 4.56, 0], [0, 0, 3.53]]}, {"site": "O1", "mean": -1.27, "tensor": [[-0.72, 0, 0], [0, -0.72, 0], [0, 0, -2.36]]}, {"site": "O2", "mean": -2.15, "tensor": [[-3.3, 1.47, 1.13], [1.47, -1.61, -0.65], [0.89, -0.51, -1.55]]}]}, "structure": {"cell": {"a": 5.815, "c": 7.42}, "sites": [["Tl", "1a", 0, 0, 0], ["Sc", "1b", 0, 0, 0.5], ["Mo", "2d", "1/3", "2/3", 0.2545], ["O", "2d", "1/3", "2/3", 0.0225], ["O", "6i", 0.1658, 0.8342, 0.3311]], "relaxed_in": "r²SCAN", "starting_structure": "a calculated one from the Materials Project"}, "ground_state": {"method": "r²SCAN", "program": "dft", "energy_above_hull_meV_per_atom": 7, "magnetic_order": "none"}, "notes_on_the_results": {"notes": ["The remaining notes are on the crystal's structure and ground state.", "The crystal lies 7 meV per atom above another structure of this formula, one from the Materials Project in space group Pnma."]}, "run_times": {"this_property": ["HSE06 single point (12 atoms, 18 k-points): 10 s on 16 vCPUs (Intel Xeon).", "HSE06 DFPT permittivity and Born charges with their ground state (12 atoms, 18 k-points, further k-points of its own for the field's response): 36 s on 16 vCPUs (Intel Xeon).", "Together these used 12 vCPU-minutes."]}}